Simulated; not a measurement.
{"formula": "Ag2V2O7", "space_group": "C2/m", "property": "band gap", "method": {"name": "HSE06, without phonons or spin–orbit coupling", "program": "dft", "known_error": "We have no test on such magnets, and in our tests on 44 magnetic insulators of 3d metals HSE06 missed the measured gap by 0.7 eV on average."}, "notes": ["HSE06's band edges were sought on its k-mesh, at points where the ground state's bands lie at or near their edges, and where its own levels pointed to a narrower gap. So a place that symmetry doesn't fix is usually taken from those bands, and is only rough.", "Coordinates of k are in the reciprocal axes of the conventional cell.", "The remaining notes are on the crystal's structure and ground state.", "r²SCAN can choose the wrong magnetic order, or give one to a crystal that really has none."], "caution": "The crystal's structure or ground state is in some doubt; see the notes after the results.", "values": {"band_gap_eV": 1.35, "gap_type": "indirect", "valence_top_at": "zone-boundary point k = (0, 0, 0.5)", "conduction_bottom_at": "zone-boundary point k = (0, 1, 0.5)", "least_direct_gap_eV": 1.55, "least_direct_gap_at": "near k = (0.17, 0.17, 0.46)", "sizes_of_the_largest_moments_within_atomic_spheres_μB": {"Ag": 0.48}}, "structure": {"cell": {"a": 6.946, "b": 8.706, "c": 5.022, "beta": 96.55}, "sites": [["Ag", "4g", 0, 0.3104, 0], ["V", "4i", 0.2383, 0, 0.4144], ["O", "2c", 0, 0, 0.5], ["O", "4i", 0.3824, 0, 0.7078], ["O", "8j", 0.2338, 0.3353, 0.766]], "relaxed_in": "r²SCAN", "starting_structure": "a calculated one from the Alexandria database"}, "ground_state": {"method": "r²SCAN", "program": "dft", "energy_above_hull_meV_per_atom": 89, "band_gap_eV": 0.21, "magnetic_order": "antiferromagnetic"}, "notes_on_the_results": {"notes": ["The remaining notes are on the crystal's structure and ground state.", "Another structure of this formula, one built by analogy with a form of Cu₂V₂O₇, in space group C2/c, lies 36 meV per atom below the crystal."]}, "run_times": {"this_property": ["HSE06 single point with band energies, 2 runs (11 atoms, 48 k-points, bands at 9 k-points, spin-polarised): 31 to 38 s each on 16 vCPUs (AMD EPYC)."]}}